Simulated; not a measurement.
{"formula": "BaCaF4", "space_group": "I4_1/amd", "property": "elastic stiffness", "method": {"name": "r²SCAN, from the stresses under strains of about 1% with the atoms relaxed, at 0 K", "program": "dft", "known_error": "In our tests of r²SCAN on semiconductors and insulators without moments, the bulk modulus was typically 6% from the measured one (167 crystals), and the shear modulus 4%, mostly too high (57)."}, "notes": ["The constants are the independent ones, in Voigt's notation, with x along a and y in the plane of a and b.", "The first three moduli are a polycrystal's, as Hill's means of Reuss's and Voigt's bounds, and they give the sound speeds and the Debye temperature. The hydrostatic bulk modulus is a single crystal's, in the limit of zero pressure. The minimum conductivity is Cahill's estimate of what vibrations alone would carry in the same solid fully disordered, at high temperature, and isn't the crystal's.", "An elastically stable crystal can still have unstable vibrations.", "The remaining notes are on the crystal's structure and ground state.", "The gap of a halide in r²SCAN is typically 25 to 35% too narrow, by our tests."], "values": {"bulk_modulus_GPa": 72.1, "shear_modulus_GPa": 28.6, "young_modulus_GPa": 75.7, "poisson_ratio": 0.33, "elastically_stable": true, "elastic_constants_GPa": {"C11": 124, "C12": 55.4, "C13": 45.4, "C33": 111, "C44": 26.6, "C66": 21.3}, "density_g_per_cm3": 4.26, "hydrostatic_bulk_modulus_GPa": 71.9, "bulk_modulus_bounds_GPa": [71.9, 72.4], "shear_modulus_bounds_GPa": [28.0, 29.1], "universal_anisotropy_index": 0.2, "bulk_over_shear_modulus": 2.53, "young_moduli_along_x_y_z_GPa": [92.5, 92.5, 88.4], "linear_compressibilities_along_x_y_z_per_TPa": [4.16, 4.16, 5.58], "longitudinal_sound_speed_km_per_s": 5.09, "transverse_sound_speed_km_per_s": 2.59, "mean_sound_speed_km_per_s": 2.9, "debye_temperature_K": 340, "minimum_lattice_thermal_conductivity_W_per_m_K": 0.88}, "structure": {"origin_choice": 2, "cell": {"a": 5.881, "c": 11.433}, "sites": [["Ba", "4a", 0, 0.75, 0.125], ["Ca", "4b", 0, 0.25, 0.375], ["F", "16f", 0.2796, 0, 0]], "relaxed_in": "r²SCAN", "starting_structure": "a calculated one from the Alexandria database"}, "ground_state": {"method": "r²SCAN", "program": "dft", "energy_above_hull_meV_per_atom": 55, "magnetic_order": "none"}, "run_times": {"this_property": ["r²SCAN relaxation in a fixed cell for the elastic constants, 4 runs (12 atoms, 5×5×5 k-mesh): from 10 s to 16 s (both of those: 4 steps) on 16 vCPUs (Intel Xeon), summing to 48 s.", "r²SCAN relaxation in a fixed cell for the elastic constants (12 atoms, 5×5×5 k-mesh, 1 step): 18 s on 4 vCPUs (Intel Xeon).", "Together these used 14 vCPU-minutes."]}}